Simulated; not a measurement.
{"material": "amorphous Ge₂₆Si₁₈Se₃₇Te₁₉", "nominal_atomic_percent": {"Ge": 26.0, "Se": 37.0, "Si": 18.0, "Te": 19.0}, "how_its_cells_were_made": "A learned potential (a NEP) cooled 6 melts of about 100 atoms (starting temperature 1200 K) at 0.7 K/ps, under 0.3 GPa, and another, PET-MAD, annealed them. VASP, in r²SCAN+rVV10 without spin, then relaxed each glass's atoms and volume at 0 K. The melts were cooled under a load, which was chosen to bring six trial glasses near their measured densities. So fast a quench leaves more disorder than a real glass has, and the composition may really crystallise or unmix.", "cells": 6, "density": {"method": "The volume that VASP's r²SCAN+rVV10 gave after the learned potential's quench.", "known_error": "It was about 4% under the measured density in 32 chalcogenide glasses and films.", "g_per_cm3": 4.27}, "thermal_conductivity": {"method": "Calculated by the harmonic theory of Allen and Feldman, in r²SCAN+rVV10 without spin, by our plane-wave PAW DFT code. That relaxed each cell's atoms again at its volume, to 0.003 eV/Å, and found its force constants by perturbation theory, at 300 eV and Γ. They were interpolated to 4×4×4 wavevectors, with the long-ranged forces of the Born charges. Those forces are left out in cell 3, and the levels there are smeared by 0.05 eV. A mode's diffusivity sums its couplings to the others by the heat flux, and we gave that sum's delta function a Gaussian's standard deviation of 0.43 to 0.44 meV, which is four spacings of the lower half of the modes. The modes have Bose–Einstein statistics, and the structure is frozen at every temperature. Anharmonicity, the long free paths of sound waves, any electrons' heat and a film's interfaces are left out.", "known_error": "It usually reads low, and it failed its check on changes. For about 35 chalcogenide glasses and films at room temperature, it gave a median of about 0.75 of the measured value, and 0.6 to 1.15 for eight in ten. Most bulk selenides read about 0.7, as did Ge₂Sb₂Te₅, the best-measured film, while one laboratory's films and two Te-rich glasses mostly read high. It followed the changes among bulk Ge–Ga–Se glasses, but among like tellurides it did worse than assuming none. Other temperatures are unchecked, and many such glasses soften or crystallise below 600 K.", "numerical_tests": "In tests on about ten chalcogenide cells, another k-point moved the value at 300 K by up to 4%, and the recommended 500 eV by about 1% at most. Leaving out the Born charges' forces lowered it by 2 to 6%. VASP's force constants, with our own sum, gave 7% more in one cell. Twice the atoms moved GeSe₂'s by −1 ± 3%.", "cautions": ["Some of these results are doubtful; see the notes after them."], "at_300_k_w_per_m_k": 0.151, "its_standard_error_over_the_cells": 0.001, "by_cell_at_300_k_w_per_m_k": {"1": 0.148, "2": 0.15, "3": 0.151, "4": 0.149, "5": 0.15, "6": 0.156}, "thermal_diffusivity_at_300_k_mm2_per_s": 0.118, "by_temperature_w_per_m_k": {"100 K": 0.135, "150 K": 0.143, "200 K": 0.147, "250 K": 0.149, "300 K": 0.151, "400 K": 0.152, "500 K": 0.153, "600 K": 0.153}, "notes_on_the_results": {"cautions": ["In cell 2, some interpolated modes away from Γ are imaginary, and are left out.", "Cell 1: It had an imaginary mode of 4.8 cm⁻¹ at Γ, and was pushed along that and relaxed again.", "Cell 3: Its response to a field was very uneven, or off by over 10% by the program's estimate, so it was run again without the field."]}}, "minimum_thermal_conductivity": {"method": "Cahill and Pohl's formula, for comparison, with the speeds of sound from Voigt's averages of VASP's r²SCAN+rVV10 elastic constants. For those a learned potential proposed how the ions follow a strain.", "known_error": "It reads high. For about 35 chalcogenides, the value at 300 K was a median 1.3 times the measured one, and 1.1 to 2.1 for eight in ten. Such cells' Young's moduli average about 14% under the measured ones, so the speeds are probably a little low.", "longitudinal_and_transverse_speeds_km_per_s": [2.55, 1.41], "at_300_k_w_per_m_k": 0.3, "at_high_temperature_w_per_m_k": 0.31}, "thermodynamics": {"method": "Our harmonic sums over the same r²SCAN+rVV10 modes of our DFT code, at constant volume.", "known_error": "They weren't checked against measurements. They leave out anharmonicity, expansion, the glass transition and the configurational entropy.", "heat_capacity_j_per_g_k": {"100 K": 0.209, "150 K": 0.251, "200 K": 0.275, "250 K": 0.289, "300 K": 0.298, "400 K": 0.308, "500 K": 0.313, "600 K": 0.315}, "vibrational_entropy_at_300_k_j_per_k_and_mole_of_atoms": 38.6, "zero_point_energy_mev_per_atom": 31.6}, "vibrations": {"method": "Our sums over the same harmonic r²SCAN+rVV10 modes and Allen–Feldman diffusivities of our DFT code, with the cells pooled. A participation ratio is 1 where all atoms share a mode's energy equally.", "known_error": "They weren't checked against measurements. In four cells of various glasses, VASP's wavenumbers agreed within about 5 cm⁻¹ (root mean square). So small a cell describes the lowest band poorly, and overstates a localised mode's participation ratio.", "columns": ["per cent of the modes", "their mean diffusivity in mm²/s", "per cent of the conductivity at 300 K", "their mean participation ratio at Γ", "per cent of the infrared intensity at Γ, by the Born charges of cells 1, 2, 4, 5 and 6"], "by_wavenumber_per_cm": {"0 to 50": [14.1, 0.326, 41.8, 0.37, 1.4], "50 to 100": [24.9, 0.166, 37.4, 0.4, 4.7], "100 to 150": [16.1, 0.08, 11.5, 0.31, 6.9], "150 to 200": [13.1, 0.042, 4.7, 0.18, 12.0], "200 to 250": [10.5, 0.019, 1.7, 0.11, 9.2], "250 to 300": [4.1, 0.007, 0.2, 0.06, 4.4], "300 to 350": [2.5, 0.011, 0.2, 0.03, 7.6], "350 to 400": [5.4, 0.032, 1.2, 0.06, 30.2], "400 to 450": [5.7, 0.025, 0.9, 0.06, 17.9], "450 to 500": [3.3, 0.011, 0.2, 0.05, 5.6], "500 to 550": [0.3, 0.001, 0.0, 0.03, 0.1]}}, "dielectric_response": {"method": "Perturbation theory in r²SCAN+rVV10 by our DFT code, on one shifted k-point, with the ions' part from the harmonic modes at Γ. One soft mode can dominate that part in a cell, so these are medians over cells 1, 2, 4, 5 and 6.", "known_error": "These weren't checked against measurements, and defect levels in a quenched cell's gap can inflate them. In 99 chalcogenide cells the electronic constant was a median 6% above that of a method in VASP, and the static one 9%. In cells 1, 2, 4 and 6, the program warned that the k-points may be too few for this response.", "electronic_dielectric_constant": 8.73, "static_dielectric_constant": 14.0, "mean_born_charges_e": {"Ge": 1.6, "Se": -1.56, "Si": 2.19, "Te": -1.31}}, "run_times": ["r²SCAN+rVV10 relaxation, perturbation theory with a field and Allen–Feldman sums in our DFT code, 6 runs (100 atoms): 720 to 2,136 s each on 16 vCPUs (AMD EPYC).", "r²SCAN+rVV10 relaxation, perturbation theory and Allen–Feldman sums in our DFT code (100 atoms): 791 s on 16 vCPUs (AMD EPYC)."]}